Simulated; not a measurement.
{"material": "Mo(110) on Li-ended LiAlO₂(101) (γ-LiAlO₂ structure)", "family": "metal films on oxides and halides", "design": {"metal": "Mo(110)", "substrate": "LiAlO2(101):Li"}, "interface": "Mo(110) on Li-ended LiAlO₂(101) (γ-LiAlO₂ structure)", "metal_structure": "bcc", "model": "A clean film on a clean face, at 0 K. It is strained to a common cell with at least six of its atoms to a layer, and never to a smaller one or a multiple of that, even where the two lattices match, so it usually meets the face at many different sites. The work of adhesion is the work to part them, or twice the metal's surface energy if that is less. The contact angle follows from it by the Young–Dupré equation.", "method": "r²SCAN+rVV10 with PAW at 450 eV, in the DFT code. The learned potential PET-MAD searched for the face's reconstruction and the film's placing, and DFT relaxed the lowest that it found, with the ceramic's lower half held and the film's outer layers rigid. There is no dipole correction. Each material's crystal and surface energy, and an insulator's band edges, were calculated once beforehand, and aren't among this design's timed runs.", "check_against_measurements": {"summary": "The work of adhesion was compared with published wetting, mostly read at second hand (Harding 1970, Ogino 1973, Li 1992, Gladkikh 2015, and others). Nearly all is of liquid drops, whose works were divided by 0.78, the median ratio of the liquids' measured tensions to the calculated surface energies. On 46 pairs, changes were 0.73 J/m² off, against 0.84 for predicting none, but changes of substrate alone were no better than predicting none, and Fe, Co and Ni on silica came out about 1 J/m² too low. So the least change is supported only for a change of metal. A single contact angle, fitted to all pairs, does better, at 0.60. Pairs that reacted in the laboratory were left out, though some are allowed here, such as Ti on MgO. The angle was not scored, and the height and the barrier are unchecked. Three pairs that were found later, on Y₂O₃ and BaTiO₃, were missed by 0.4 to 0.6 J/m², and leave those figures nearly as they are. Only 16 of the listed crystals were compared, so the rest are unchecked, as are films of Sb, Bi and compounds.", "properties": {"work of adhesion": {"bar": "missed, with an error in a change of 0.73 J/m² where at most 0.45 was allowed, and 73% of signs right where 80% were needed", "least_change_taken_as_resolved": "0.8 J/m²"}}, "failed": {"a work of adhesion's change between two substrates": "an error in a change of 0.68 J/m², against a bar of 0.45 and 0.60 for predicting no change"}}, "warnings": ["This face's ending names its highest atoms, or an ionic crystal's highest cation, which needn't make up its whole outer plane."], "work_of_adhesion_J_per_m2": 1.1, "work_to_part_J_per_m2": 1.1, "work_to_part_before_sides_relax_J_per_m2": 1.9, "work_to_part_by_PET_MAD_J_per_m2": 0.72, "given_back_as_sides_relax_J_per_m2": {"film": 0.21, "ceramic": 0.59}, "contact_angle_degrees": 132, "metal_surface_energy_J_per_m2": 3.37, "ceramic_surface_energy_mean_of_both_faces_J_per_m2": 1.73, "first_layer_above_highest_ceramic_atom_angstrom": 1.88, "first_layer_to_nearest_ceramic_atom": {"Mo–O": {"least_angstrom": 2.23, "mean_angstrom": 2.89, "film_atoms": 6, "film_atoms_near_the_least": 3, "near_means_within_angstrom": 0.35}, "Mo–Al": {"least_angstrom": 3.42, "mean_angstrom": 4.02, "film_atoms": 6, "film_atoms_near_the_least": 1, "near_means_within_angstrom": 0.35}, "Mo–Li": {"least_angstrom": 2.61, "mean_angstrom": 2.83, "film_atoms": 6, "film_atoms_near_the_least": 5, "near_means_within_angstrom": 0.35}}, "in_the_top_angstrom_of_a_cell_of_the_bare_face": "2 Li and 2 O", "area_angstrom2": 41.6, "film_principal_strains": [0.0494, -0.0555], "angle_as_laid_between_film_shortest_in_plane_bond_and_face_shortest_repeat_degrees": 0.0, "k_mesh": [5, 3, 1], "electron_barrier_with_HSE06_edges_eV": 1.59, "ceramic_HSE06_gap_on_its_mesh_eV": 6.59, "barrier_range_over_the_middle_atoms_eV": 0.34, "barrier_definition": "The bulk's HSE06 conduction edge, lined up on the electrostatic potential at the slab's middle atoms, less the slab's r²SCAN+rVV10 Fermi level. The range is the span of those atoms' line-ups. That span is between single sites of a thin, relaxed slab, and isn't the mean's error. In 173 test designs the innermost atoms alone moved the mean by at most about 0.25 eV.", "bulk_HSE06_and_r2SCAN_edges_seconds_on_16_CPUs": 29, "crystals": ["LiAlO₂ is indexed in P41212, with a = 5.143 Å, c = 6.233 Å, as DFT relaxed it. It started from the Crystallography Open Database's entry 4002659, which PET-MAD relaxed first."], "structure_relaxed_by_PET_MAD": {"cell_angstrom": [[0.0, 5.143, 0.0], [-8.081, 0.0, 0.0], [0.0, 0.0, 30.998]], "elements": ["O", "Al", "O", "O", "Al", "Al", "O", "O", "Al", "O", "Li", "O", "Li", "Li", "O", "Li", "O", "Al", "O", "O", "Al", "Al", "O", "O", "Al", "O", "Li", "O", "Li", "Li", "O", "Li", "O", "Al", "O", "O", "Al", "Al", "O", "O", "Al", "O", "Li", "O", "Li", "Li", "O", "Li", "Mo", "Mo", "Mo", "Mo", "Mo", "Mo", "Mo", "Mo", "Mo", "Mo", "Mo", "Mo", "Mo", "Mo", "Mo", "Mo", "Mo", "Mo", "Mo", "Mo", "Mo", "Mo", "Mo", "Mo"], "positions_angstrom": [[-4.962, 1.299, 5.5], [-6.441, 0.74, 6.029], [-7.016, 4.312, 5.919], [-2.26, 0.896, 6.5], [-2.227, 4.379, 6.811], [-3.824, 1.706, 6.714], [-3.62, 3.436, 6.876], [-7.287, 1.692, 7.191], [-7.358, 3.442, 7.348], [-0.974, 3.696, 7.739], [-1.046, 1.598, 7.747], [-4.386, 1.087, 8.312], [-4.598, 4.178, 8.351], [-6.155, 1.641, 8.861], [-6.369, 3.68, 8.8], [-1.721, 3.531, 9.482], [-1.756, 1.491, 9.534], [-3.392, 0.911, 9.764], [-3.394, 4.293, 9.971], [-7.113, 0.866, 10.343], [-6.919, 4.253, 10.374], [-0.527, 1.671, 10.778], [-0.321, 3.424, 10.824], [-4.084, 1.718, 11.161], [-4.077, 3.472, 11.372], [-5.707, 4.07, 11.672], [-5.74, 0.983, 11.81], [-1.058, 1.083, 12.357], [-1.22, 4.179, 12.366], [-2.866, 1.603, 12.772], [-3.033, 3.632, 12.783], [-6.501, 3.591, 13.4], [-6.484, 1.53, 13.539], [-0.045, 0.944, 13.784], [-0.066, 4.346, 14.129], [-3.775, 0.868, 14.311], [-3.582, 4.254, 14.303], [-5.23, 1.702, 14.776], [-5.068, 3.479, 14.901], [-0.68, 1.763, 15.211], [-0.836, 3.506, 15.52], [-2.46, 4.134, 15.63], [-2.223, 0.916, 15.979], [-5.747, 1.153, 16.364], [-4.527, 4.772, 16.519], [-6.357, 3.037, 16.614], [-7.997, 3.972, 16.962], [-7.517, 0.653, 16.406], [-2.85, 4.437, 18.867], [-2.846, 6.978, 18.918], [-5.545, 6.233, 18.605], [-8.233, 5.301, 18.852], [-5.446, 3.63, 19.058], [-8.316, 7.826, 18.78], [-1.5, 3.588, 21.013], [-1.513, 6.161, 21.026], [-4.202, 5.316, 21.049], [-6.914, 4.475, 21.01], [-4.215, 7.859, 21.047], [-6.912, 7.017, 20.985], [-2.855, 4.443, 23.276], [-2.855, 7.014, 23.276], [-5.549, 6.157, 23.276], [-8.242, 5.3, 23.276], [-5.549, 3.586, 23.276], [-8.242, 7.871, 23.276], [-1.508, 3.585, 25.498], [-1.508, 6.157, 25.498], [-4.202, 5.3, 25.498], [-6.896, 4.442, 25.498], [-4.202, 7.871, 25.498], [-6.896, 7.014, 25.498]]}, "structure_relaxed_by_DFT": {"cell_angstrom": [[0.0, 5.143, 0.0], [-8.081, 0.0, 0.0], [0.0, 0.0, 30.998]], "elements": ["O", "Al", "O", "O", "Al", "Al", "O", "O", "Al", "O", "Li", "O", "Li", "Li", "O", "Li", "O", "Al", "O", "O", "Al", "Al", "O", "O", "Al", "O", "Li", "O", "Li", "Li", "O", "Li", "O", "Al", "O", "O", "Al", "Al", "O", "O", "Al", "O", "Li", "O", "Li", "Li", "O", "Li", "Mo", "Mo", "Mo", "Mo", "Mo", "Mo", "Mo", "Mo", "Mo", "Mo", "Mo", "Mo", "Mo", "Mo", "Mo", "Mo", "Mo", "Mo", "Mo", "Mo", "Mo", "Mo", "Mo", "Mo"], "positions_angstrom": [[-4.962, 1.299, 5.5], [-6.441, 0.74, 6.029], [-7.016, 4.312, 5.919], [-2.26, 0.896, 6.5], [-2.227, 4.379, 6.811], [-3.824, 1.706, 6.714], [-3.62, 3.436, 6.876], [-7.287, 1.692, 7.191], [-7.358, 3.442, 7.348], [-0.974, 3.696, 7.739], [-1.046, 1.598, 7.747], [-4.386, 1.087, 8.312], [-4.598, 4.178, 8.351], [-6.155, 1.641, 8.861], [-6.369, 3.68, 8.8], [-1.721, 3.531, 9.482], [-1.756, 1.491, 9.534], [-3.392, 0.911, 9.764], [-3.394, 4.293, 9.971], [-7.113, 0.866, 10.343], [-6.919, 4.253, 10.374], [-0.527, 1.671, 10.778], [-0.321, 3.424, 10.824], [-4.084, 1.718, 11.161], [-4.077, 3.472, 11.372], [-5.705, 4.072, 11.661], [-5.733, 0.975, 11.826], [-1.068, 1.077, 12.344], [-1.215, 4.178, 12.381], [-2.864, 1.61, 12.776], [-3.023, 3.629, 12.769], [-6.508, 3.582, 13.4], [-6.498, 1.528, 13.519], [-0.057, 0.947, 13.779], [-0.08, 4.346, 14.106], [-3.792, 0.864, 14.269], [-3.591, 4.252, 14.285], [-5.242, 1.687, 14.765], [-5.078, 3.465, 14.861], [-0.698, 1.773, 15.197], [-0.852, 3.516, 15.504], [-2.474, 4.14, 15.613], [-2.28, 0.948, 15.95], [-5.753, 1.128, 16.343], [-4.512, 4.712, 16.505], [-6.371, 3.056, 16.577], [-8.015, 3.976, 16.944], [-7.547, 0.672, 16.386], [-2.851, 4.458, 18.853], [-2.872, 7.02, 18.89], [-5.526, 6.239, 18.559], [-8.21, 5.321, 18.858], [-5.434, 3.594, 19.019], [-8.314, 7.858, 18.775], [-1.483, 3.596, 21.02], [-1.495, 6.172, 21.026], [-4.169, 5.321, 21.041], [-6.892, 4.472, 21.012], [-4.197, 7.866, 21.043], [-6.894, 7.018, 20.999], [-2.842, 4.454, 23.266], [-2.842, 7.026, 23.266], [-5.535, 6.168, 23.266], [-8.229, 5.311, 23.266], [-5.535, 3.597, 23.266], [-8.229, 7.883, 23.266], [-1.495, 3.597, 25.488], [-1.495, 6.168, 25.488], [-4.189, 5.311, 25.488], [-6.882, 4.454, 25.488], [-4.189, 7.883, 25.488], [-6.882, 7.026, 25.488]]}, "run_times": ["search of a film's placings with PET-MAD (72 atoms): 95 s on 16 vCPUs (AMD EPYC).", "r²SCAN+rVV10 relaxation of a slab, 5 runs (24 to 72 atoms): 32 to 372 s each on 16 vCPUs (AMD EPYC, Intel Xeon).", "r²SCAN+rVV10 levels of a slab (72 atoms): 44 s on 16 vCPUs (Intel Xeon)."]}